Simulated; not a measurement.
{"formula": "V5Ru6Sb", "space_group": "C2/m", "property": "magnetic ground state among collinear orders", "method": {"name": "r²SCAN", "program": "dft", "known_error": "On metals of V to Ni other than oxides and halides in our tests, it told rightly whether a magnet has a net moment or is an antiferromagnet in 82 of 96, made strong magnets' net moments 14% too large on average, and gave moments to 13 of 22 that have no magnetic order. Its competing phases and elements may have used any of our builds. Put on one zero, their energies agreed within 0.13 meV per atom in nine of ten, but about one magnetic run in fifty ended in another state."}, "notes": ["The moments are spins alone, and a site's is that within a sphere whose radius is about 0.4 of its atom's shortest bond.", "A label such as V1 counts that element's sites, in the structure's order.", "The values with spin–orbit coupling rest on a further run, with no atom moved and the spins started along c. All the others leave it out.", "Plain r²SCAN's moments in the antiferromagnetic metals that we tested were about right where the measured ones are large, but 1 to 2 μB too high where those are about 2 μB or less. Plain r²SCAN also gives moments, small or large, to many metals that have no magnetic order."], "caution": "Some of these results are doubtful; see the notes after them.", "values": {"magnetic_order": "antiferromagnetic", "kind_of_order_is_decided_in_this_method": false, "net_moment_μB_per_formula_unit": 0.0, "site_moments_μB": {"V1": [0.04, -0.04], "V3": [0.76, -0.76], "V2": [0.66, -0.66], "Ru2": [0.07, -0.07]}, "with_spin_orbit": {"sizes_of_spin_moments_μB": {"V": {"from": 0.04, "to": 0.77}}}, "without_it_on_the_same_k_points": {"sizes_of_spin_moments_μB": {"V": {"from": 0.04, "to": 0.77}}}, "list_of_orders_from_another_structure_or_filling": [{"order": "parallel spins (0.3 to 1.3 μB on V)", "energy_meV_per_magnetic_atom": 0}, {"order": "parallel spins on V3 and V2 with the smaller V3 opposed (0.4 to 1.3 μB on V)", "energy_meV_per_magnetic_atom": 36}, {"order": "spins opposed in all of the V2–V3 pairs at 2.90 Å and none at 2.95 Å (0.7 to 1.2 μB on only 4/5 of the V)", "energy_meV_per_magnetic_atom": 62}, {"order": "spins opposed in none of the V2–V3 pairs at 2.90 Å and all at 2.95 Å", "energy_meV_per_magnetic_atom": 83}]}, "structure": {"cell": {"a": 13.485, "b": 5.891, "c": 4.351, "beta": 104.22}, "sites": [["V", "2a", 0, 0, 0], ["V", "4i", 0.1764, 0, 0.634], ["V", "4i", 0.3229, 0, 0.3631], ["Ru", "4h", 0, 0.2381, 0.5], ["Ru", "8j", 0.1624, 0.2443, 0.1244], ["Sb", "2b", 0, 0.5, 0]], "relaxed_in": "r²SCAN", "starting_structure": "a calculated one from the Alexandria database"}, "ground_state": {"method": "r²SCAN", "program": "dft", "energy_above_hull_meV_per_atom": 42}, "notes_on_the_results": {"notes": ["By their coarse meshes of k-points, the list's energies can be several meV off.", "The runs in the list of orders had another structure, spin state or filling of the orbitals than the ground state, so their energies don't measure the coupling of its spins.", "The crystal's relaxation began in space group Immm with 12 atoms in the primitive cell, and didn't keep that symmetry.", "The magnetic order is undecided, since the runs disagree on how the lowest states rank. One of them has a net moment of 3.4 μB per formula unit, and the values are for another. Spins are parallel out to 2.95 Å, and opposed in all of the V2–V3 pairs at 3.30 Å and in none of the V2–V2 pairs at 3.89 Å.", "This is the lowest state found from 34 collinear starts. The list's distances and energies, per magnetic atom, are from rougher runs with fewer k-points, on one structure from earlier in the search, far from the final one. The order that ends lowest has half at 2.90 Å and none at 2.95 Å opposed. With the two compared states relaxed and with the full k-points, this state lies 16.7 meV per magnetic atom below parallel spins. The list leaves out further states, from +95 up. The atoms that count as magnetic here are 4/5 of the V.", "This order ends lower than any in the list, after a relaxation that strains the crystal by up to 4.1% and shifts atoms by up to 0.18 Å.", "Parallel spins gain 38 meV per magnetic atom when they are relaxed from this order's own structure. The comparison of the orders is with that state, on a finer k-mesh than the other final runs', on whose own mesh it lies 16.7 meV per magnetic atom above this one."]}}